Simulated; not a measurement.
{"formula": "Ag4Cu6F19", "space_group": "I23", "property": "band gap", "method": {"name": "HSE06, without phonons or spin–orbit coupling", "program": "dft", "known_error": "In our tests on 44 magnetic insulators of 3d metals, HSE06 missed the measured gap, mostly an edge of absorption, by 0.7 eV on average, and was usually too wide."}, "notes": ["Whether the gap is direct is judged in the zone of the magnetic cell, which is twice as large as the crystal's primitive cell and folds its bands.", "HSE06 can hold up moments and open a false gap in a compound of more than divalent copper that is really a metal.", "The remaining notes are on the crystal's structure and ground state.", "r²SCAN can choose the wrong magnetic order, or give one to a crystal that really has none."], "values": {"band_gap_eV": 0.79, "gap_type": "indirect, but nearly direct", "least_direct_gap_eV": 0.8}, "structure": {"cell": {"a": 9.133}, "sites": [["Ag", "8c", 0.1464, 0.1464, 0.1464], ["Cu", "12e", 0.1673, 0.5, 0], ["F", "2a", 0, 0, 0], ["F", "12d", 0.3597, 0, 0], ["F", "24f", 0.0042, 0.2948, 0.3267]], "relaxed_in": "r²SCAN", "starting_structure": "a calculated one from the Alexandria database"}, "ground_state": {"method": "r²SCAN", "program": "dft", "energy_above_hull_meV_per_atom": 42, "band_gap_eV": 0.19, "magnetic_order": "antiferromagnetic"}, "run_times": {"this_property": ["HSE06 single point, 2 runs (58 atoms, 2×2×2 k-mesh, spin-polarised): 42 to 47 s each on 32 vCPUs (Intel Xeon).", "PBEsol+U single point, 2 runs (58 atoms, 4 k-points, spin-polarised): 11 to 18 s each on 4 vCPUs (Intel Xeon).", "PBEsol+U search for the lowest filling of the orbitals (58 atoms, 4 k-points, spin-polarised, light settings): 2.5 min on 16 vCPUs (Intel Xeon).", "HSE06 single point with band energies (58 atoms, 2×2×2 k-mesh, bands at 3 k-points, spin-polarised): 2.6 min on 32 vCPUs (Intel Xeon).", "Together these used 2.9 vCPU-hours."]}}